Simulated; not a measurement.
{"formula": "Ba2SrPt2", "space_group": "P4/mbm", "property": "relaxed structure and formation energy", "method": {"name": "r²SCAN", "program": "our DFT code", "known_error": "On alloys and other crystals with few anions or none in our tests, it missed measured formation enthalpies by 0.05 eV per atom and volumes by 1.5% on average. Its competing phases and elements may have used any of our builds. Put on one zero, their energies agreed within 0.13 meV per atom in nine of ten, but about one magnetic run in fifty ended in another state."}, "notes": ["The values with spin–orbit coupling rest on a further run, with no atom moved. All the others leave it out. In our tests on six compounds, our DFT code and VASP differed by 0.01 eV per atom on average in the coupling's effect on the formation energy.", "The hull is built from a list of measured and predicted phases of these elements, in the same method. Most of those were relaxed by a learned potential and then loosely by DFT, which in a few left the potential's cell as it was.", "In our tests the cohesive energies of 22 transition metals missed by 0.4 eV per atom on average, and a compound carries its elements' errors in proportion.", "The states at the Fermi level are averaged over about 0.1 eV.", "The formation energy is relative to bcc Ba, fcc Sr (ferromagnetic in r²SCAN, unlike the real metal; the moments lower that metal by about 8 meV per Sr atom) and fcc Pt.", "Our list of phases has no other structure of this formula, so none was compared."], "values": {"formation_energy_eV_per_atom": -0.736, "energy_above_hull_meV_per_atom": 60, "cohesive_energy_eV_per_atom": 4.18, "band_gap_eV": 0.0, "states_at_fermi_level_per_eV_per_atom": 0.31, "unenhanced_sommerfeld_coefficient_mJ_per_K2_per_mol_of_atoms": 0.72, "density_g_per_cm3": 7.82, "volume_Å3_per_atom": 31.95, "magnetic_order": "none", "formation_energy_with_spin_orbit_eV_per_atom": -0.673, "band_gap_with_spin_orbit_eV": 0.0, "dimensions_of_bonding": 3, "is_polar": false, "nearest_neighbours_Å": {"Sr–Pt": 3.23, "Ba–Pt": 3.24}, "neighbours": {"Ba": "6 Pt (2 at 3.24 and 4 at 3.39 Å), 1 Ba at 3.62 Å and 4 Sr at 3.92 Å", "Sr": "4 Pt at 3.23 Å and 8 Ba at 3.92 Å", "Pt": "2 Sr at 3.23 Å and 6 Ba (2 at 3.24 and 4 at 3.39 Å)"}, "shortest_distances_of_other_pairs_Å": {"Pt–Pt": 3.67}, "lowest_mixture_of_other_formulas": [{"formula": "Ba2Pt", "space_group": "R-3m", "share_of_atoms": 0.4, "formation_energy_eV_per_atom": -0.723, "structure_is_from": "Alexandria"}, {"formula": "Sr3Pt2", "space_group": "R-3", "share_of_atoms": 0.333, "formation_energy_eV_per_atom": -0.808, "structure_is_from": "the Materials Project"}, {"formula": "BaPt", "space_group": "P6_3/mmc", "share_of_atoms": 0.267, "formation_energy_eV_per_atom": -0.893, "structure_is_from": "the Materials Project"}], "energy_above_that_mixture_meV_per_atom": 60}, "structure": {"cell": {"a": 8.504, "c": 4.419}, "sites": [["Ba", "4g", 0.1503, 0.6503, 0], ["Sr", "2b", 0, 0, 0.5], ["Pt", "4h", 0.3474, 0.8474, 0.5]], "relaxed_in": "r²SCAN", "before_relaxation": {"source": "a calculated one from the Alexandria database", "space_group": "P4/mbm", "cell": {"a": 8.554, "c": 4.472}, "sites": [["Ba", "4g", 0.1528, 0.6528, 0], ["Sr", "2b", 0, 0, 0.5], ["Pt", "4h", 0.352, 0.852, 0.5]]}}, "notes_on_the_results": {"notes": ["DFT reaches this structure both by itself and after a learned potential has taken the relaxation's first steps. No distortion of lower symmetry was looked for, except any that an order of spins or orbitals brings, so the crystal may be unstable against one.", "No lower state came from starting with parallel spins."]}, "run_times": {"relaxation_and_ground_state": ["The learned potential PET-MAD, first guess at the structure, which DFT may not use (10 atoms): 11 s on 4 vCPUs (AMD EPYC).", "Our DFT code, r²SCAN single point, 6 runs (10 atoms): from 17 s (108 k-points, light settings) to 34 s (256 k-points) on 4 vCPUs (Intel Xeon), summing to 2.8 min.", "Our DFT code, r²SCAN relaxation, 2 runs (10 atoms): 16 s (54 k-points, 3 steps) and 37 s (108 k-points, 6 steps) on 4 vCPUs (Intel Xeon).", "Our DFT code, r²SCAN single point with band energies (10 atoms, 160 k-points, bands at 93 k-points): 15 s on 16 vCPUs (Intel Xeon).", "Our DFT code, r²SCAN single point with density of states (10 atoms, 64 k-points, 512-point k-mesh for the density of states): 35 s on 4 vCPUs (Intel Xeon).", "Our DFT code, r²SCAN+SOC single point with density of states (10 atoms, 64 k-points, 512-point k-mesh for the density of states): 20 s on 16 vCPUs (AMD EPYC).", "Together these used 27 vCPU-minutes."]}}